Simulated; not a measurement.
{"formula": "CsVCl3", "space_group": "P6_3/mmc", "property": "lattice thermal conductivity", "of": {"temperature_K": 300}, "method": {"name": "the phonons' Boltzmann equation with three-phonon, four-phonon and isotope scattering but none by spins, and wave-like tunnelling between branches, on forces from r²SCAN+U+rVV10", "program": "The DFT code, phono3py 4.13 and FourPhonon 1.3, with our own scripts for the force constants", "known_error": "In our test of r²SCAN near 300 K on 44 crystals that are bonded in three dimensions, it lay typically 13% above single crystals' measured values and 50% above polycrystals', and one in ten was off by a factor of 2. None of those was a metal or a magnet, or held hydrogen."}, "notes": ["The conductivity is a mean over directions, for the perfect lattice as it is at 0 K, whether or not that survives to this temperature.", "The force constants were fitted to the forces in 34 randomly displaced supercells, with Born charges found by perturbation theory with PBEsol+U, on the crystal as relaxed in that, with a U of 2.4 eV on V.", "The strongest bonds set the cubic forces' share, which says little of a loosely held atom.", "The carriers' medians are weighted by the heat that each mode carries, and that of the free path needn't be the product of the other two. These medians follow whichever modes still carry the heat, so more scattering can raise them.", "The carriers' speed along a direction is only its part that way, and the figures that name no direction are of the mean.", "Branches are counted from the lowest at each wavevector.", "The phonons' mesh has 891 wavevectors, and a listed mode's share of the heat is that of all its equivalent wavevectors together. The modes nearest Γ also stand for the longer waves that the mesh misses, so their shares, and those of the lowest frequencies, depend on the mesh. The four-phonon rates are sampled at random, so the lifetime and share of a mode that is scattered mostly that way can be far off.", "Tunnelling between branches is in the conductivity, and is left out of the shares of the heat and of the medians.", "The heat capacity and the diffusivity too are the vibrations' alone.", "Wavevectors q are in the reciprocal axes of the conventional cell.", "The remaining notes are on the crystal's structure and ground state.", "In our tests on five chlorides and bromides, the gap in r²SCAN with a U was up to 1.5 eV too narrow.", "r²SCAN+U+rVV10 can choose the wrong magnetic order, or give one to a crystal that really has none."], "values": {"conductivity_W_per_m_K": 1.9, "conductivity_by_axis_W_per_m_K": {"a": 0.84, "b": 0.84, "c": 3.9}, "isotopically_pure_conductivity_W_per_m_K": 1.9, "conductivity_in_100_nm_grains_W_per_m_K": 1.7, "conductivity_by_axis_within_one_100_nm_grain_W_per_m_K": {"a": 0.68, "b": 0.68, "c": 3.6}, "frequency_below_which_heat_is_carried_in_100_nm_grains_cm-1": {"50%": 94, "90%": 249}, "percent_of_heat_by_the_lowest_three_branches_in_100_nm_grains": 30, "lattice_thermal_diffusivity_mm2_per_s": 1.3, "isochoric_heat_capacity_MJ_per_m3_K": 1.46, "heat_carriers": {"median_free_path_nm": 7.3, "median_speed_km_per_s": 2.0, "median_lifetime_ps": 3.1, "percent_of_heat_capacity_that_carries_half_the_heat": 5.6}, "heat_carriers_along_the_best_direction": {"median_speed_km_per_s": 2.0, "median_lifetime_ps": 2.2, "percent_of_heat_capacity_that_carries_half_the_heat": 5.3}, "heat_carriers_along_the_worst_direction": {"median_speed_km_per_s": 1.4, "median_lifetime_ps": 6.9, "percent_of_heat_capacity_that_carries_half_the_heat": 0.6}, "frequency_below_which_heat_is_carried_cm-1": {"50%": 81, "90%": 238}, "percent_of_heat_by_frequency_cm-1": {"0 to 50": 36, "50 to 100": 23, "100 to 150": 21, "150 to 200": 8, "200 to 250": 4, "250 to 300": 8, "over 300": 1}, "percent_of_heat_by_branch": {"1": 9, "2": 13, "3": 12, "4": 3, "5": 2, "6": 3, "7 to 30": 58}, "modes_that_carry_the_most_heat": [{"branch": 3, "at": "q = (1/9, 0, 0)", "equivalent_wavevectors": 6, "frequency_cm-1": 19, "speed_km_per_s": 3.2, "lifetime_ps": 27, "percent_of_heat": 3.0}, {"branch": 3, "at": "q = (1/9, 0, 1/11)", "equivalent_wavevectors": 12, "frequency_cm-1": 24, "speed_km_per_s": 3.0, "lifetime_ps": 13, "percent_of_heat": 2.1}, {"branch": 2, "at": "q = (1/9, 0, 1/11)", "equivalent_wavevectors": 12, "frequency_cm-1": 17, "speed_km_per_s": 2.1, "lifetime_ps": 26, "percent_of_heat": 2.1}, {"branch": 2, "at": "q = (1/9, 0, 0)", "equivalent_wavevectors": 6, "frequency_cm-1": 11, "speed_km_per_s": 1.8, "lifetime_ps": 49, "percent_of_heat": 1.8}, {"branch": 2, "at": "q = (1/9, 1/9, 1/11)", "equivalent_wavevectors": 12, "frequency_cm-1": 22, "speed_km_per_s": 2.3, "lifetime_ps": 16, "percent_of_heat": 1.3}, {"branch": 2, "at": "q = (2/9, 0, 1/11)", "equivalent_wavevectors": 12, "frequency_cm-1": 24, "speed_km_per_s": 2.3, "lifetime_ps": 13, "percent_of_heat": 1.0}, {"branch": 1, "at": "q = (1/9, 0, 1/11)", "equivalent_wavevectors": 12, "frequency_cm-1": 13, "speed_km_per_s": 1.7, "lifetime_ps": 18, "percent_of_heat": 1.0}, {"branch": 1, "at": "q = (2/9, 1/9, 1/11)", "equivalent_wavevectors": 24, "frequency_cm-1": 27, "speed_km_per_s": 2.1, "lifetime_ps": 7.7, "percent_of_heat": 0.9}], "heat_capacity_weighted_anharmonic_linewidth_percent_of_frequency": 2.7, "cubic_forces_at_classical_thermal_displacements_percent_of_harmonic": 24, "four_phonon_percent_of_heat_carrying_phonons_scattering": 21, "tunnelling_percent_of_conductivity": 6}, "structure": {"cell": {"a": 7.182, "c": 6.005}, "sites": [["Cs", "2c", "1/3", "2/3", 0.25], ["V", "2a", 0, 0, 0], ["Cl", "6h", 0.8404, 0.6808, 0.25]], "relaxed_in": "r²SCAN+U+rVV10 (U = 1 eV on V)", "starting_structure": "a measured one from the Crystallography Open Database"}, "ground_state": {"method": "r²SCAN+U+rVV10", "program": "dft", "energy_above_hull_meV_per_atom": 0, "magnetic_order": "antiferromagnetic"}, "notes_on_the_results": {"notes": ["The forces are those of the antiferromagnetic state that was calculated, at 0 K. Its spins then have less symmetry than the crystal, so the fit averages the force constants over their domains, and misses the harmonic forces by 0.6%. Heat that the spins carry is left out, and so is their scattering of phonons. That scattering would lower the lattice's part, above all where the spins are disordered. In our test at 300 K, MnF₂, MnO and MnTe, and NiO and Fe₂O₃ with a U, came out at 0.7 to 1.4 times their measured conductivities, but Cr₂O₃ at 3.4 times.", "The conductivity would be 29% higher without four-phonon scattering, and 2% lower in the relaxation-time approximation.", "Our own correction for the longest sound waves, which phono3py's mesh samples poorly, gives 5% of the conductivity.", "The grains' walls are taken to scatter every phonon. The conductivity in grains includes 0.12 W/(m K) of tunnelling, which was calculated again with the walls' scattering added to the modes' widths. The values by axis within one grain include tunnelling.", "Tunnelling isn't calculated again for the mean values without four-phonon scattering and with one isotope of each element, but is held at 0.12 W/(m K).", "By the fitted force constants, the lowest optical mode at Γ is 46 cm⁻¹, moving the atoms mostly along c, with 100% of its kinetic energy on Cs; and the lowest mode of the waves that double the cell, at M, is 30 cm⁻¹, moving the atoms mostly along c, with 54% of its kinetic energy on Cl, 26% on V and 20% on Cs. Under 40 cm⁻¹ the fit can be off by tens of cm⁻¹, and can hide a weak instability. A mode can be low because its atoms are heavy, so these shares needn't show which atom is held most loosely.", "A separate calculation of its harmonic spectrum, by frozen waves, found no imaginary mode at its own wavevectors.", "The remaining notes are on the crystal's structure and ground state.", "An estimate puts this formula's other structure higher. It rests on a stored DFT result in the DFT code's r²SCAN+U, shifted by a fit to the scale of the DFT code's r²SCAN+U+rVV10. Only the shift depends on a structure that a learned potential relaxed."]}, "run_times": {"this_property": ["Drawing of randomly displaced supercells: 1 s on 4 vCPUs (AMD EPYC).", "r²SCAN+U+rVV10 single point, 38 runs (spin-polarised): from 15 s (60 atoms, 2 k-points) to 93 s (100 atoms, 6 k-points) on 16 vCPUs (AMD EPYC), summing to 21 min.", "PBEsol+U single point (20 atoms, 16 k-points, spin-polarised): 18 s on 4 vCPUs (AMD EPYC).", "PBEsol+U single point (20 atoms, 72 k-points, spin-polarised): 11 s on 16 vCPUs (AMD EPYC).", "PBEsol+U relaxation (20 atoms, 16 k-points, spin-polarised, 5 steps): 13 s on 16 vCPUs (AMD EPYC).", "PBEsol+U single point with band energies, 2 runs (20 atoms, 72 k-points, spin-polarised): 13 s (bands at 25 k-points) and 30 s (bands at 58 k-points) on 16 vCPUs (AMD EPYC).", "PBEsol+U DFPT permittivity and Born charges with their ground state (20 atoms, 16 k-points, 72-point k-mesh for the field's response in a reduced basis, spin-polarised): 4.0 min on 16 vCPUs (AMD EPYC).", "phono3py and FourPhonon, phonon Boltzmann transport with three-phonon scattering and randomly sampled four-phonon processes, after a fit of force constants to given forces (10 atoms, 891 three-phonon q-points): 2.7 min on 16 vCPUs (AMD EPYC).", "Together these used 7.8 vCPU-hours."]}}